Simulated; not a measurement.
{"formula": "KPtPS4", "space_group": "I4/mcm", "property": "relaxed structure and formation energy", "method": {"name": "r²SCAN+rVV10", "program": "our DFT code"}, "notes": ["A learned potential took the relaxation's first steps, and DFT finished it. No distortion of lower symmetry was looked for, except any that an order of spins or orbitals brings, so the crystal may be unstable against one.", "The values with spin–orbit coupling rest on a further run, with no atom moved. All the others leave it out. In our tests on six compounds, our DFT code and VASP differed by 0.01 eV per atom on average in the coupling's effect on the formation energy.", "The hull is built from a list of measured and predicted phases of these elements, in the same method. Most of those were relaxed by a learned potential and then loosely by DFT, which in a few left the potential's cell as it was.", "In our tests the cohesive energies of 22 transition metals missed by 0.4 eV per atom on average, and a compound carries its elements' errors in proportion.", "The formation energy is relative to bcc K, fcc Pt, black P (measured enthalpies usually start from red P or else from white P, which lies higher) and orthorhombic S₈.", "Our list of phases has no other structure of this formula, so none was compared.", "The gap in r²SCAN+rVV10 is typically 20 to 30% too narrow, by our tests."], "values": {"formation_energy_eV_per_atom": -0.706, "energy_above_hull_meV_per_atom": 29, "cohesive_energy_eV_per_atom": 3.98, "band_gap_eV": 1.86, "gap_is_direct": false, "least_direct_gap_eV": 2.02, "density_g_per_cm3": 3.53, "volume_Å3_per_atom": 26.45, "magnetic_order": "none", "formation_energy_with_spin_orbit_eV_per_atom": -0.695, "band_gap_with_spin_orbit_eV": 1.84, "least_direct_gap_with_spin_orbit_eV": 1.98, "dimensions_of_bonding": 3, "is_polar": false, "nearest_neighbours_Å": {"P–S": 2.06, "Pt–S": 2.33, "K–S": 3.27}, "neighbours": {"K": "8 S at 3.27 Å", "Pt": "4 S at 2.33 Å [PtS₄ square, angles 83 to 97°]", "P": "4 S at 2.06 Å", "S": "1 P at 2.06 Å, 1 Pt at 2.33 Å (P–S–Pt 90°) and 2 K at 3.27 Å"}, "lowest_mixture_of_other_formulas": [{"formula": "K2P2S6", "space_group": "Immm", "share_of_atoms": 0.357, "formation_energy_eV_per_atom": -0.796, "structure_is_from": "the Materials Project"}, {"formula": "PtS2", "space_group": "P-3m1", "share_of_atoms": 0.321, "formation_energy_eV_per_atom": -0.444, "structure_is_from": "the Materials Project"}, {"formula": "K4PtP2S8", "space_group": "P-1", "share_of_atoms": 0.268, "formation_energy_eV_per_atom": -0.991, "structure_is_by_analogy": true}, {"formula": "PtP2", "space_group": "Pa-3", "share_of_atoms": 0.054, "formation_energy_eV_per_atom": -0.797, "structure_is_from": "the Materials Project"}], "energy_above_that_mixture_meV_per_atom": 29}, "structure": {"cell": {"a": 7.72, "c": 12.427}, "sites": [["K", "4a", 0, 0, 0.25], ["Pt", "4d", 0, 0.5, 0], ["P", "4b", 0, 0.5, 0.25], ["S", "16l", 0.1414, 0.6414, 0.14]], "relaxed_in": "r²SCAN+rVV10", "before_relaxation": {"source": "a calculated one, made by putting other elements into a structure from the Materials Project or the Crystallography Open Database and relaxing it with the learned potential PET-OMat", "space_group": "I4/mcm", "cell": {"a": 8.093, "c": 12.562}, "sites": [["K", "4a", 0, 0, 0.25], ["Pt", "4d", 0, 0.5, 0], ["P", "4b", 0, 0.5, 0.25], ["S", "16l", 0.1344, 0.6344, 0.1404]]}}, "notes_on_the_results": {"notes": ["Through its 4 S, Pt shares edges with 2 P. Through its 4 S, P shares edges with 2 Pt. That count leaves out K.", "No moments survive from a start with parallel spins.", "The band gap is indirect, from the zone-boundary point k = (0, 0, 1) to the zone-boundary point k = (0.5, 0.5, 0). The least direct gap lies at the zone-boundary point k = (0.5, 0.5, 0). Here k is in the reciprocal axes of the conventional cell."], "on_the_method": {"known_error": "On compounds with a large volume per atom in our tests, it missed measured formation enthalpies by 0.06 eV per atom and volumes by 1.7% on average. Its competing phases and elements may have used any of our builds. Put on one zero, their energies agreed within 0.13 meV per atom in nine of ten, but about one magnetic run in fifty ended in another state."}}, "run_times": {"relaxation_and_ground_state": ["The learned potential PET-MAD, first guess at the structure, which DFT may not use (14 atoms): 13 s on 4 vCPUs (AMD EPYC).", "Our DFT code, r²SCAN+rVV10 single point, 3 runs (14 atoms): from 9 s (5×5×5 k-mesh) to 15 s (3×3×3 k-mesh, spin-polarised) on 4 vCPUs, summing to 35 s.", "Our DFT code, r²SCAN+rVV10 relaxation (14 atoms, 3×3×3 k-mesh, 6 steps): 19 s on 4 vCPUs (Intel Xeon).", "Our DFT code, r²SCAN+rVV10 single point with band energies (14 atoms, 3×3×3 k-mesh, bands at 30 k-points): 4 s on 16 vCPUs (AMD EPYC).", "Our DFT code, r²SCAN+rVV10 single point with band energies (14 atoms, 3×3×3 k-mesh, bands at 7 k-points): 9 s on 4 vCPUs (Intel Xeon).", "Our DFT code, r²SCAN+rVV10+SOC single point with band energies (14 atoms, 16 k-points, bands at 10 k-points): 7 s on 16 vCPUs (AMD EPYC).", "Together these used 8.0 vCPU-minutes."]}}